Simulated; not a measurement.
{"material": "amorphous Ta₉₂Zr₈ oxide", "nominal_atomic_percent": {"O": 71.1, "Ta": 26.59, "Zr": 2.31}, "how_its_cells_were_made": "The learned potential PET-MAD-S 1.6 cooled 6 melts of about 98 atoms (starting temperature 3900 to 4400 K) at 85 to 97 K/ps, with its pressure corrected to DFT's, to 45% of their starting temperature, and then to 300 K in a few ps. VASP, in r²SCAN+rVV10 without spin, then relaxed each glass's atoms and volume at 0 K. Springs kept the hot anions from pairing. So fast a quench leaves more disorder than a real glass has, and the composition may really crystallise or unmix.", "cell": "Number 6 of 6. One cell's values scatter about the glass's.", "atoms_in_the_cell": {"O": 71, "Ta": 26, "Zr": 3}, "structure": {"method": "A learned potential's quench, last relaxed in r²SCAN+rVV10 by our DFT code.", "cubic_cell_side_angstrom": 10.924, "positions_angstrom": {"O": [[8.44, 5.75, 0.76], [10.66, 4.27, 10.14], [6.21, 6.97, 1.5], [2.49, 7.18, 4.19], [5.14, 10.58, 1.65], [6.83, 7.33, 9.97], [4.86, 9.06, 5.03], [6.51, 4.02, 1.37], [9.01, 5.75, 5.88], [2.76, 7.05, 10.32], [9.31, 3.3, 1.69], [4.75, 5.54, 0.14], [4.08, 5.91, 2.98], [2.61, 9.91, 3.77], [5.28, 3.91, 7.85], [3.33, 2.77, 6.0], [0.89, 1.92, 5.89], [2.31, 5.59, 1.38], [6.58, 6.22, 6.98], [1.14, 1.32, 3.38], [9.87, 0.69, 1.72], [3.89, 1.05, 4.1], [10.62, 9.18, 2.82], [10.44, 9.57, 10.46], [7.09, 4.35, 9.55], [8.39, 8.92, 1.2], [3.7, 1.84, 8.62], [6.47, 6.74, 4.43], [5.07, 4.69, 5.3], [8.19, 9.06, 7.64], [7.17, 1.37, 1.15], [0.62, 6.5, 8.81], [6.09, 1.41, 6.95], [10.91, 6.34, 0.67], [4.67, 6.72, 8.62], [10.51, 8.0, 6.71], [2.22, 8.23, 1.57], [6.29, 0.22, 4.57], [4.46, 10.51, 9.7], [4.64, 8.43, 0.17], [7.31, 3.4, 6.07], [8.55, 1.88, 3.86], [6.86, 9.34, 3.02], [3.01, 0.01, 6.48], [6.89, 10.14, 10.69], [3.1, 3.62, 3.26], [1.79, 0.43, 10.02], [8.04, 4.53, 3.57], [8.74, 9.27, 4.92], [8.71, 0.57, 6.31], [8.74, 6.62, 8.41], [6.41, 1.64, 9.49], [0.49, 4.09, 2.72], [0.4, 10.18, 5.33], [4.58, 8.38, 2.68], [2.35, 8.97, 8.63], [10.81, 10.64, 7.85], [1.51, 4.71, 5.13], [0.48, 6.58, 3.17], [9.71, 1.38, 9.97], [4.1, 1.93, 0.36], [6.11, 2.63, 3.76], [2.73, 4.83, 7.54], [1.19, 2.26, 0.66], [1.19, 2.48, 8.47], [8.88, 6.95, 3.24], [5.41, 9.01, 7.99], [2.42, 4.14, 10.15], [10.84, 4.36, 7.34], [3.98, 6.96, 6.11], [8.74, 2.97, 8.03]], "Ta": [[4.44, 5.47, 7.19], [7.56, 2.82, 2.36], [0.85, 10.02, 9.27], [6.97, 7.67, 8.16], [3.91, 6.81, 1.19], [0.11, 2.2, 2.11], [4.01, 8.4, 9.31], [6.37, 8.83, 1.24], [6.75, 5.48, 0.12], [7.39, 5.19, 5.2], [10.2, 6.3, 7.42], [4.67, 7.22, 4.38], [9.63, 9.77, 6.49], [1.55, 3.56, 6.61], [1.26, 5.73, 10.43], [4.31, 3.0, 4.44], [1.79, 0.43, 5.05], [5.54, 0.72, 0.02], [7.42, 1.5, 5.31], [4.81, 10.29, 3.64], [2.61, 2.3, 10.11], [6.85, 2.98, 8.21], [2.02, 5.35, 3.34], [10.34, 2.89, 9.02], [8.81, 8.72, 3.12], [1.44, 8.45, 3.15]], "Zr": [[4.55, 0.33, 7.69], [9.82, 5.45, 2.17], [8.95, 10.82, 0.21]]}}, "density": {"method": "The volume that VASP's r²SCAN+rVV10 gave after the learned potential's quench.", "known_error": "It was 4% from the measured density (root mean square) in 45 oxide glasses and dense films.", "g_per_cm3": 7.79}, "thermal_conductivity": {"method": "Calculated by the harmonic theory of Allen and Feldman, in r²SCAN+rVV10 without spin, by our plane-wave PAW DFT code. That relaxed the cell's atoms again at its volume, to 0.003 eV/Å, and found its force constants by perturbation theory, at 500 eV and Γ. They were interpolated to 4×4×4 wavevectors, with the long-ranged forces of the Born charges. A mode's diffusivity sums its couplings to the others by the heat flux, and we gave that sum's delta function a Gaussian's standard deviation of 1.1 meV, which is four spacings of the lower half of the modes. The modes have Bose–Einstein statistics, and the structure is frozen at every temperature. Anharmonicity, the long free paths of sound waves, any electrons' heat and a film's interfaces are left out.", "known_error": "It usually reads low, and it failed its check on films. For about 55 bulk oxide glasses at room temperature, it gave a median 0.8 of the measured value, and 0.65 to 1.1 for eight in ten. About a quarter of those were measured as diffusivities, which we multiplied by our own heat capacities. For 19 oxide and nitride films the median was 0.8 too, but that range was 0.5 to 1.6, and it predicted the changes between one laboratory's films no better than assuming none. In–Zn and In–Ga–Zn oxides read 0.45 to 0.75, and no oxide of Hf or Zr could be checked. Other temperatures are nearly unchecked, and the cold values can be much lower still, as Si₃N₄'s was at 100 K.", "at_300_k_w_per_m_k": 0.747, "along_x_y_and_z_at_300_k_w_per_m_k": [0.752, 0.749, 0.74], "by_temperature_w_per_m_k": {"100 K": 0.385, "150 K": 0.521, "200 K": 0.62, "250 K": 0.693, "300 K": 0.747, "400 K": 0.818, "500 K": 0.859, "600 K": 0.885}}, "dielectric_response": {"method": "Perturbation theory in r²SCAN+rVV10 by our DFT code, on a shifted 2×2×2 mesh, with the ions' part from the harmonic modes at Γ. One soft mode can dominate that part in a cell.", "known_error": "These weren't themselves checked against measurements. In 356 oxide cells both constants were a median 2% above those of a method in VASP, whose static constant erred by about 25% against measured oxides. That one was 1.6 to 1.8 times too high for five of nine films with much La or Zr, and only 0.4 to 0.6 of the four highest measured constants, those of Nb₂O₅, SrTa₂O₆, LaLuO₃ and a bismuth borate.", "electronic_dielectric_constant": 4.61, "static_dielectric_constant": 25.3, "mean_born_charges_e": {"O": -2.56, "Ta": 6.36, "Zr": 5.54}}, "run_times": ["r²SCAN+rVV10 relaxation, perturbation theory with a field and Allen–Feldman sums in our DFT code (100 atoms): 603 s on 16 vCPUs (AMD EPYC)."]}